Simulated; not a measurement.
{"series": "Ions by the loss of O from Mo(O)X2, in the gas", "what_changes": "the ligand X", "about": "These values are gathered from the members' own records, and the series may have further members that aren't given here. A pair of members is compared in the methods that have both. The methods disagree on it if two put it in opposite orders, each by more than any stated margin, and it's otherwise too close to tell if one is within that margin. Signs are counted likewise. A percentage is null where the mean size is within the margin. Agreement between methods doesn't show that they're right.", "quantities": [{"quantity": "the threshold at 0 K of dissociative attachment, with the electron on what is lost, in eV", "methods_and_checks": ["A threshold is the least energy that an electron has to bring for the parts at rest, with no barrier or resonance calculated, and a negative one means that the step gives out energy. Single points in PySCF, in a triple-zeta basis with diffuse functions (quadruple zeta for CCSD(T)), on ωB97X-D3(BJ) structures, with a shared spin–orbit shift and, unless the value is vertical, zero-point energy. A member may never have been made. Each ion has the lowest form that any start reached. Other isomers weren't searched for, and may lie lower. Thresholds of attachment aren't checked against measurements."], "members": [{"member": "e⁻ + Mo(O)H2 → MoH2 + O⁻ (X = H)", "ωB97M-V": 4.87, "PBE0-D3(BJ)": 4.8, "r²SCAN-D4": 4.96, "B2GP-PLYP-D3(BJ)": 5.27, "CCSD(T)": 5.17}, {"member": "e⁻ + MoOF2 → MoF2 + O⁻ (X = F)", "ωB97M-V": 5.17, "PBE0-D3(BJ)": 5.19, "r²SCAN-D4": 5.39, "B2GP-PLYP-D3(BJ)": 5.56, "CCSD(T)": 5.48}, {"member": "e⁻ + MoOCl2 → MoCl2 + O⁻ (X = Cl)", "note": "ωB97M-V is 0.35 eV from CCSD(T) for this value, so the main value is unsure.", "ωB97M-V": 5.05, "PBE0-D3(BJ)": 5.07, "r²SCAN-D4": 5.29, "B2GP-PLYP-D3(BJ)": 5.52, "CCSD(T)": 5.4}, {"member": "e⁻ + MoOBr2 → MoBr2 + O⁻ (X = Br)", "note": "ωB97M-V is 0.36 eV from CCSD(T) for this value, so the main value is unsure.", "ωB97M-V": 5.03, "PBE0-D3(BJ)": 5.05, "r²SCAN-D4": 5.26, "B2GP-PLYP-D3(BJ)": 5.52, "CCSD(T)": 5.39}, {"member": "e⁻ + MoOI2 → MoI2 + O⁻ (X = I)", "note": "ωB97M-V is 0.36 eV from CCSD(T) for this value, so the main value is unsure. CCSD(T) is unsure, since its triples move it by 0.61 eV for this value.", "ωB97M-V": 4.97, "PBE0-D3(BJ)": 4.99, "r²SCAN-D4": 5.21, "B2GP-PLYP-D3(BJ)": 5.49, "CCSD(T)": 5.33}, {"member": "e⁻ + MoO(NH2)2 → Mo(NH2)2 + O⁻ (X = NH2, amido)", "note": "The methods disagree on the spin of MoO(NH2)2: the triplet is lower in PBE0-D3(BJ) and r²SCAN-D4, by up to 0.11 eV. The relaxed MoO(NH2)2 is taken as the singlet in every method. CCSD(T) is unsure, since its triples move it by 0.69 eV for this value.", "ωB97M-V": 5.06, "PBE0-D3(BJ)": 4.85, "r²SCAN-D4": 5.08, "B2GP-PLYP-D3(BJ)": 5.44, "CCSD(T)": 5.34}, {"member": "e⁻ + MoO(NMe2)2 → Mo(NMe2)2 + O⁻ (X = NMe2, dimethylamido)", "ωB97M-V": 5.25, "PBE0-D3(BJ)": 5.05, "r²SCAN-D4": 5.3, "B2GP-PLYP-D3(BJ)": 5.71}, {"member": "e⁻ + MoO(OH)2 → Mo(OH)2 + O⁻ (X = OH, hydroxo)", "note": "The singlet of MoO(OH)2 lies too close to its triplet to be sure of its spin.", "ωB97M-V": 5.16, "PBE0-D3(BJ)": 5.15, "r²SCAN-D4": 5.34, "B2GP-PLYP-D3(BJ)": 5.53, "CCSD(T)": 5.42}, {"member": "e⁻ + MoO(OMe)2 → Mo(OMe)2 + O⁻ (X = OMe, methoxo)", "note": "The methods disagree on the spin of MoO(OMe)2: the triplet is lower in PBE0-D3(BJ) and r²SCAN-D4, by up to 0.10 eV. The relaxed MoO(OMe)2 is taken as the singlet in every method. The methods disagree on the spin of Mo(OMe)2: the quintet is lower in PBE0-D3(BJ) and r²SCAN-D4, by up to 0.38 eV. The relaxed Mo(OMe)2 is taken as the triplet in every method. Its own record has more doubts.", "ωB97M-V": 5.19, "PBE0-D3(BJ)": 5.37, "r²SCAN-D4": 5.65, "B2GP-PLYP-D3(BJ)": 5.63, "CCSD(T)": 5.55}, {"member": "e⁻ + MoO(acac)2 → Mo(acac)2 + O⁻ (X = acac, acetylacetonato)", "ωB97M-V": 4.62, "PBE0-D3(BJ)": 4.33, "r²SCAN-D4": 4.43, "B2GP-PLYP-D3(BJ)": 4.88}, {"member": "e⁻ + MoO(Me-amd)2 → Mo(Me-amd)2 + O⁻ (X = Me-amd, N,N'-dimethylacetamidinato)", "ωB97M-V": 5.48, "PBE0-D3(BJ)": 5.37, "r²SCAN-D4": 5.59, "B2GP-PLYP-D3(BJ)": 5.89}], "agreement": {"margin": 0.05, "all methods": {"on_each_member's_sign": {"agree": 11, "disagree": 0}, "on_each_pair's_order": {"agree": 34, "disagree": 5, "too_close_to_tell": 16}}, "PBE0-D3(BJ) against ωB97M-V": {"on_each_member's_sign": {"agree": 11, "disagree": 0}, "on_each_pair's_order": {"agree": 41, "disagree": 4, "too_close_to_tell": 10}, "mean_difference": -0.0573, "mean_absolute_difference_as_percent_of_the_mean_size": 2.1, "mean_absolute_difference_in_changes_between_members_as_percent_of_their_mean_size": 62.3}, "r²SCAN-D4 against ωB97M-V": {"on_each_member's_sign": {"agree": 11, "disagree": 0}, "on_each_pair's_order": {"agree": 40, "disagree": 4, "too_close_to_tell": 11}, "mean_difference": 0.15, "mean_absolute_difference_as_percent_of_the_mean_size": 3.6, "mean_absolute_difference_in_changes_between_members_as_percent_of_their_mean_size": 74.1}, "B2GP-PLYP-D3(BJ) against ωB97M-V": {"on_each_member's_sign": {"agree": 11, "disagree": 0}, "on_each_pair's_order": {"agree": 41, "disagree": 0, "too_close_to_tell": 14}, "mean_difference": 0.417, "mean_absolute_difference_as_percent_of_the_mean_size": 8.2, "mean_absolute_difference_in_changes_between_members_as_percent_of_their_mean_size": 32.5}, "CCSD(T) against ωB97M-V": {"on_each_member's_sign": {"agree": 8, "disagree": 0}, "on_each_pair's_order": {"agree": 19, "disagree": 0, "too_close_to_tell": 9}, "mean_difference": 0.323, "mean_absolute_difference_as_percent_of_the_mean_size": 6.4, "mean_absolute_difference_in_changes_between_members_as_percent_of_their_mean_size": 36.3}}}, {"quantity": "the threshold at 0 K of dissociative ionisation, in eV", "methods_and_checks": ["A threshold is the least energy that an electron has to bring for the parts at rest, with no barrier or resonance calculated, and a negative one means that the step gives out energy. Single points in PySCF, in a triple-zeta basis with diffuse functions (quadruple zeta for CCSD(T)), on ωB97X-D3(BJ) structures, with a shared spin–orbit shift and, unless the value is vertical, zero-point energy. A member may never have been made. Each ion has the lowest form that any start reached. Other isomers weren't searched for, and may lie lower. The check that follows covers only the members that are marked as within it. On 16 measured thresholds of dissociative ionisation (of halomethanes, three hydrides and three carbonyls), ωB97M-V is off by a mean of 0.25 eV (2.1%), which passes the limit of 3% that was set beforehand, as do its trends."], "members": [{"member": "e⁻ + Mo(O)H2 → MoH2⁺ (rearranged) + O + 2 e⁻ (X = H)", "note": "MoH2⁺ has 1 new H–H contact at a bonding distance (0.77 Å). So this value isn't comparable with an intact ion's. CCSD(T) is unsure, since its triples move it by 0.89 eV for this value.", "ωB97M-V": 13.34, "PBE0-D3(BJ)": 13.28, "r²SCAN-D4": 13.77, "B2GP-PLYP-D3(BJ)": 13.6, "CCSD(T)": 13.58}, {"member": "e⁻ + MoOF2 → MoF2⁺ + O + 2 e⁻ (X = F)", "note": "ωB97M-V is 0.40 eV from CCSD(T) for this value, so the main value is unsure. CCSD(T) is unsure, since its triples move it by 0.62 eV for this value.", "ωB97M-V": 15.31, "PBE0-D3(BJ)": 15.34, "r²SCAN-D4": 15.77, "B2GP-PLYP-D3(BJ)": 15.69, "CCSD(T)": 15.71}, {"member": "e⁻ + MoOCl2 → MoCl2⁺ + O + 2 e⁻ (X = Cl)", "ωB97M-V": 15.21, "PBE0-D3(BJ)": 15.07, "r²SCAN-D4": 15.3, "B2GP-PLYP-D3(BJ)": 15.45, "CCSD(T)": 15.41}, {"member": "e⁻ + MoOBr2 → MoBr2⁺ + O + 2 e⁻ (X = Br)", "ωB97M-V": 15.04, "PBE0-D3(BJ)": 14.84, "r²SCAN-D4": 15.06, "B2GP-PLYP-D3(BJ)": 15.21, "CCSD(T)": 15.2}, {"member": "e⁻ + MoOI2 → MoI2⁺ + O + 2 e⁻ (X = I)", "ωB97M-V": 14.75, "PBE0-D3(BJ)": 14.48, "r²SCAN-D4": 14.69, "B2GP-PLYP-D3(BJ)": 14.81, "CCSD(T)": 14.79}, {"member": "e⁻ + MoO(NH2)2 → Mo(NH2)2⁺ + O + 2 e⁻ (X = NH2, amido)", "note": "The methods disagree on the spin of MoO(NH2)2: the triplet is lower in PBE0-D3(BJ) and r²SCAN-D4, by up to 0.11 eV. The relaxed MoO(NH2)2 is taken as the singlet in every method. CCSD(T) is unsure, since its triples move it by 0.73 eV for this value.", "ωB97M-V": 13.36, "PBE0-D3(BJ)": 13.03, "r²SCAN-D4": 13.35, "B2GP-PLYP-D3(BJ)": 13.61, "CCSD(T)": 13.63}, {"member": "e⁻ + MoO(NMe2)2 → Mo(NMe2)2⁺ + O + 2 e⁻ (X = NMe2, dimethylamido)", "ωB97M-V": 12.56, "PBE0-D3(BJ)": 12.2, "r²SCAN-D4": 12.48, "B2GP-PLYP-D3(BJ)": 12.76}, {"member": "e⁻ + MoO(OH)2 → Mo(OH)2⁺ + O + 2 e⁻ (X = OH, hydroxo)", "note": "The singlet of MoO(OH)2 lies too close to its triplet to be sure of its spin.", "ωB97M-V": 13.69, "PBE0-D3(BJ)": 13.6, "r²SCAN-D4": 13.85, "B2GP-PLYP-D3(BJ)": 13.86, "CCSD(T)": 13.83}, {"member": "e⁻ + MoO(acac)2 → Mo(acac)2⁺ + O + 2 e⁻ (X = acac, acetylacetonato)", "ωB97M-V": 12.02, "PBE0-D3(BJ)": 11.56, "r²SCAN-D4": 11.71, "B2GP-PLYP-D3(BJ)": 12.13}, {"member": "e⁻ + MoO(Me-amd)2 → Mo(Me-amd)2⁺ + O + 2 e⁻ (X = Me-amd, N,N'-dimethylacetamidinato)", "ωB97M-V": 12.4, "PBE0-D3(BJ)": 12.12, "r²SCAN-D4": 12.39, "B2GP-PLYP-D3(BJ)": 12.61}], "agreement": {"margin": 0.05, "all methods": {"on_each_member's_sign": {"agree": 10, "disagree": 0}, "on_each_pair's_order": {"agree": 44, "disagree": 0, "too_close_to_tell": 1}}, "PBE0-D3(BJ) against ωB97M-V": {"on_each_member's_sign": {"agree": 10, "disagree": 0}, "on_each_pair's_order": {"agree": 44, "disagree": 0, "too_close_to_tell": 1}, "mean_difference": -0.216, "mean_absolute_difference_as_percent_of_the_mean_size": 1.6, "mean_absolute_difference_in_changes_between_members_as_percent_of_their_mean_size": 12.4}, "r²SCAN-D4 against ωB97M-V": {"on_each_member's_sign": {"agree": 10, "disagree": 0}, "on_each_pair's_order": {"agree": 44, "disagree": 0, "too_close_to_tell": 1}, "mean_difference": 0.069, "mean_absolute_difference_as_percent_of_the_mean_size": 1.2, "mean_absolute_difference_in_changes_between_members_as_percent_of_their_mean_size": 18.0}, "B2GP-PLYP-D3(BJ) against ωB97M-V": {"on_each_member's_sign": {"agree": 10, "disagree": 0}, "on_each_pair's_order": {"agree": 44, "disagree": 0, "too_close_to_tell": 1}, "mean_difference": 0.205, "mean_absolute_difference_as_percent_of_the_mean_size": 1.5, "mean_absolute_difference_in_changes_between_members_as_percent_of_their_mean_size": 6.9}, "CCSD(T) against ωB97M-V": {"on_each_member's_sign": {"agree": 7, "disagree": 0}, "on_each_pair's_order": {"agree": 20, "disagree": 0, "too_close_to_tell": 1}, "mean_difference": 0.207, "mean_absolute_difference_as_percent_of_the_mean_size": 1.4, "mean_absolute_difference_in_changes_between_members_as_percent_of_their_mean_size": 13.0}}}, {"quantity": "the threshold at 0 K of dissociative attachment, with the electron on what remains, in eV", "methods_and_checks": ["A threshold is the least energy that an electron has to bring for the parts at rest, with no barrier or resonance calculated, and a negative one means that the step gives out energy. Single points in PySCF, in a triple-zeta basis with diffuse functions (quadruple zeta for CCSD(T)), on ωB97X-D3(BJ) structures, with a shared spin–orbit shift and, unless the value is vertical, zero-point energy. A member may never have been made. Each ion has the lowest form that any start reached. Other isomers weren't searched for, and may lie lower. Thresholds of attachment aren't checked against measurements."], "members": [{"member": "e⁻ + Mo(O)H2 → MoH2⁻ + O (X = H)", "note": "CCSD(T) is unsure, since its triples move it by 0.70 eV for this value.", "ωB97M-V": 5.33, "PBE0-D3(BJ)": 5.18, "r²SCAN-D4": 5.48, "B2GP-PLYP-D3(BJ)": 5.71, "CCSD(T)": 5.49}, {"member": "e⁻ + MoOF2 → MoF2⁻ + O (X = F)", "note": "CCSD(T) is unsure, since its triples move it by 0.76 eV for this value. The quartet of MoF2⁻ lies too close to its sextet to be sure of its spin.", "ωB97M-V": 5.36, "PBE0-D3(BJ)": 5.17, "r²SCAN-D4": 5.54, "B2GP-PLYP-D3(BJ)": 5.58, "CCSD(T)": 5.44}, {"member": "e⁻ + MoOCl2 → MoCl2⁻ + O (X = Cl)", "note": "CCSD(T) is unsure, since its triples move it by 0.82 eV for this value.", "ωB97M-V": 4.17, "PBE0-D3(BJ)": 4.06, "r²SCAN-D4": 4.44, "B2GP-PLYP-D3(BJ)": 4.53, "CCSD(T)": 4.35}, {"member": "e⁻ + MoOBr2 → MoBr2⁻ + O (X = Br)", "note": "CCSD(T) is unsure, since its triples move it by 0.85 eV for this value.", "ωB97M-V": 3.91, "PBE0-D3(BJ)": 3.83, "r²SCAN-D4": 4.22, "B2GP-PLYP-D3(BJ)": 4.33, "CCSD(T)": 4.1}, {"member": "e⁻ + MoOI2 → MoI2⁻ + O (X = I)", "note": "CCSD(T) is unsure, since its triples move it by 0.90 eV for this value.", "ωB97M-V": 3.53, "PBE0-D3(BJ)": 3.51, "r²SCAN-D4": 3.9, "B2GP-PLYP-D3(BJ)": 4.06, "CCSD(T)": 3.8}, {"member": "e⁻ + MoO(NH2)2 → Mo(NH2)2⁻ + O (X = NH2, amido)", "note": "The methods disagree on the spin of MoO(NH2)2: the triplet is lower in PBE0-D3(BJ) and r²SCAN-D4, by up to 0.11 eV. The relaxed MoO(NH2)2 is taken as the singlet in every method. CCSD(T) is unsure, since its triples move it by 0.67 eV for this value. Its own record has more doubts.", "ωB97M-V": 5.98, "PBE0-D3(BJ)": 5.92, "r²SCAN-D4": 6.31, "B2GP-PLYP-D3(BJ)": 6.4, "CCSD(T)": 6.15}, {"member": "e⁻ + MoO(NMe2)2 → Mo(NMe2)2⁻ + O (X = NMe2, dimethylamido)", "note": "In the reference determinant of B2GP-PLYP-D3(BJ), Mo(NMe2)2⁻ is a mixture of spins (⟨S²⟩ is 4.14, against 3.75 for a pure quartet), which makes B2GP-PLYP-D3(BJ) less sure.", "ωB97M-V": 6.13, "PBE0-D3(BJ)": 6.11, "r²SCAN-D4": 6.53, "B2GP-PLYP-D3(BJ)": 6.68}, {"member": "e⁻ + MoO(OH)2 → Mo(OH)2⁻ + O (X = OH, hydroxo)", "note": "The singlet of MoO(OH)2 lies too close to its triplet to be sure of its spin. In the reference determinant of B2GP-PLYP-D3(BJ), Mo(OH)2⁻ is a mixture of spins (⟨S²⟩ is 4.06, against 3.75 for a pure quartet), which makes B2GP-PLYP-D3(BJ) less sure.", "ωB97M-V": 5.79, "PBE0-D3(BJ)": 5.93, "r²SCAN-D4": 6.31, "B2GP-PLYP-D3(BJ)": 6.18, "CCSD(T)": 5.94}, {"member": "e⁻ + MoO(acac)2 → Mo(acac)2⁻ (rearranged) + O (X = acac, acetylacetonato)", "note": "Mo(acac)2⁻ has 1 new Mo–C contact at a bonding distance (2.08 Å). So this value isn't comparable with an intact ion's. The methods disagree on the spin of Mo(acac)2⁻: the doublet is lower in PBE0-D3(BJ) and r²SCAN-D4, by up to 0.15 eV. The relaxed Mo(acac)2⁻ is taken as the quartet in every method.", "ωB97M-V": 5.55, "PBE0-D3(BJ)": 5.13, "r²SCAN-D4": 5.21, "B2GP-PLYP-D3(BJ)": 5.65}, {"member": "e⁻ + MoO(Me-amd)2 → Mo(Me-amd)2⁻ (rearranged) + O (X = Me-amd, N,N'-dimethylacetamidinato)", "note": "Mo(Me-amd)2⁻ has 2 new Mo–C contacts at a bonding distance (2.08 Å). So this value isn't comparable with an intact ion's. In the reference determinant of B2GP-PLYP-D3(BJ), Mo(Me-amd)2⁻ is a mixture of spins (⟨S²⟩ is 1.20, against 0.75 for a pure doublet), which makes B2GP-PLYP-D3(BJ) less sure.", "ωB97M-V": 7.76, "PBE0-D3(BJ)": 7.42, "r²SCAN-D4": 7.49, "B2GP-PLYP-D3(BJ)": 7.75}], "agreement": {"margin": 0.05, "all methods": {"on_each_member's_sign": {"agree": 10, "disagree": 0}, "on_each_pair's_order": {"agree": 41, "disagree": 3, "too_close_to_tell": 1}}, "PBE0-D3(BJ) against ωB97M-V": {"on_each_member's_sign": {"agree": 10, "disagree": 0}, "on_each_pair's_order": {"agree": 41, "disagree": 0, "too_close_to_tell": 4}, "mean_difference": -0.125, "mean_absolute_difference_as_percent_of_the_mean_size": 2.9, "mean_absolute_difference_in_changes_between_members_as_percent_of_their_mean_size": 13.1}, "r²SCAN-D4 against ωB97M-V": {"on_each_member's_sign": {"agree": 10, "disagree": 0}, "on_each_pair's_order": {"agree": 41, "disagree": 2, "too_close_to_tell": 2}, "mean_difference": 0.192, "mean_absolute_difference_as_percent_of_the_mean_size": 5.9, "mean_absolute_difference_in_changes_between_members_as_percent_of_their_mean_size": 21.8}, "B2GP-PLYP-D3(BJ) against ωB97M-V": {"on_each_member's_sign": {"agree": 10, "disagree": 0}, "on_each_pair's_order": {"agree": 43, "disagree": 1, "too_close_to_tell": 1}, "mean_difference": 0.336, "mean_absolute_difference_as_percent_of_the_mean_size": 6.3, "mean_absolute_difference_in_changes_between_members_as_percent_of_their_mean_size": 14.4}, "CCSD(T) against ωB97M-V": {"on_each_member's_sign": {"agree": 7, "disagree": 0}, "on_each_pair's_order": {"agree": 20, "disagree": 0, "too_close_to_tell": 1}, "mean_difference": 0.171, "mean_absolute_difference_as_percent_of_the_mean_size": 3.5, "mean_absolute_difference_in_changes_between_members_as_percent_of_their_mean_size": 5.4}}}]}